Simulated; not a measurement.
{"formula": "Tc2MnBe16", "space_group": "R3m", "property": "magnetic ground state among collinear orders", "method": {"name": "r²SCAN", "program": "dft", "known_error": "On metals of V to Ni other than oxides and halides in our tests, it told rightly whether a magnet has a net moment or is an antiferromagnet in 82 of 96, made strong magnets' net moments 14% too large on average, and gave moments to 13 of 22 that have no magnetic order. Its competing phases and elements may have used any of our builds. Put on one zero, their energies agreed within 0.13 meV per atom in nine of ten, but about one magnetic run in fifty ended in another state."}, "notes": ["The moments are spins alone, and a site's is that within a sphere whose radius is about 0.4 of its atom's shortest bond.", "A label such as Tc2 counts that element's sites, in the structure's order.", "Plain r²SCAN's moments in the antiferromagnetic metals that we tested were about right where the measured ones are large, but 1 to 2 μB too high where those are about 2 μB or less. Plain r²SCAN also gives moments, small or large, to many metals that have no magnetic order."], "caution": "Some of these results are doubtful; see the notes after them.", "structure": {"cell": {"a": 7.316, "c": 10.566}, "sites": [["Tc", "3a", 0, 0, 0], ["Tc", "3a", 0, 0, 0.3259], ["Mn", "3a", 0, 0, 0.5671], ["Be", "3a", 0, 0, 0.7752], ["Be", "9b", 0.1613, 0.8387, 0.1496], ["Be", "9b", 0.1685, 0.8315, 0.4968], ["Be", "9b", 0.1719, 0.8281, 0.8424], ["Be", "18c", 0.0276, 0.3608, 0.328]], "relaxed_in": "r²SCAN", "starting_structure": "a calculated one from the Alexandria database"}, "values": {"magnetic_order": "antiferromagnetic", "kind_of_order_is_decided_in_this_method": true, "net_moment_μB_per_formula_unit": 0.0, "site_moments_μB": {"Tc2": [0.04, -0.04], "Mn": [2.47, -2.47]}, "list_of_orders": [{"order": "the ground state's order (spins opposed in 2/3 of the Mn–Mn pairs at 5.50 Å)", "energy_meV_per_magnetic_atom": -61}, {"order": "spins opposed in all of the Mn–Mn pairs at 5.50 Å", "energy_meV_per_magnetic_atom": -52}, {"order": "spins opposed in 1/3 of the Mn–Mn pairs at 5.50 Å", "energy_meV_per_magnetic_atom": -26}, {"order": "parallel spins", "energy_meV_per_magnetic_atom": 0}]}, "ground_state": {"method": "r²SCAN", "program": "dft", "energy_above_hull_meV_per_atom": 56}, "notes_on_the_results": {"notes": ["By their coarse meshes of k-points, the list's energies can be several meV off.", "Spins are opposed in 2/3 of the Mn–Mn pairs at 5.50 Å and in 2/3 at 7.32 Å. The spins form alternating (012) layers, 4.1 Å apart.", "This is the lowest state found from nine collinear starts. The list's distances and energies, per Mn, are from rougher runs with fewer k-points, on the structure relaxed from parallel spins. With the two compared states relaxed and with the full k-points, this state lies 70 meV per Mn below parallel spins. The list leaves out the state without moments, which lies at +371."]}}